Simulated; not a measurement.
{"formula": "Na2CaPaF8", "space_group": "I-4m2", "property": "electric field gradients and quadrupole couplings", "method": {"name": "r²SCAN", "program": "dft", "known_error": "In our tests on 74 crystals, none a known magnet or with a U, 83 quadrupole couplings lay typically 10% from the measured ones, but small ones can be far off, and in four salts with nearly degenerate d orbitals Fe's Mössbauer splittings were mostly 1.6 to 3 times too large."}, "notes": ["The gradients are for atoms at rest. Vzz is the tensor's principal value of largest size. A coupling is the size of eQVzz/h, for the isotope's tabulated quadrupole moment Q (Stone, IAEA, INDC(NDS)-0833, 2021). A site's number counts its element's sites in the structure's order.", "Spin–orbit coupling is left out, which can move the gradients at and beside Pa. In our tests it moved some heavy elements' by next to nothing, and Bi's in Bi₂Se₃ by over half.", "The gradients are those of the magnetic state, whose order, uneven filling of the orbitals or slight distortion can give a site a gradient or an asymmetry that the structure's symmetry forbids. Where it makes a site's atoms differ, the largest is given. An NQR line leaves out the hyperfine field of that order, which would split it.", "The remaining notes are on the crystal's structure and ground state.", "Few compounds of Pa have been made, so a missing competing phase is likelier than usual.", "A partly filled 5f shell has several states in r²SCAN, and a calculation can end in one that is up to 0.1 eV per atom above the lowest, with another gap and another ranking of the magnetic orders.", "r²SCAN puts the filled 5f levels of protactinium too high and the empty ones too low, so the real gap may be much wider than r²SCAN's, as it was by 1.5 to 2 eV in our tests of three dioxides.", "With spin–orbit coupling a gap in r²SCAN is usually too narrow, so it needn't be nearer the real one than the gap without.", "r²SCAN can choose the wrong magnetic order, or give one to a crystal that really has none."], "caution": "The crystal's structure or ground state is in some doubt; see the notes after the results.", "structure": {"cell": {"a": 5.49, "c": 10.919}, "sites": [["Na", "2a", 0, 0, 0], ["Na", "2c", 0, 0.5, 0.25], ["Ca", "2b", 0, 0, 0.5], ["Pa", "2d", 0, 0.5, 0.75], ["F", "16j", 0.2371, 0.2537, 0.6271]], "relaxed_in": "r²SCAN", "starting_structure": "a calculated one from the Open Quantum Materials Database"}, "values": {"sites": {"Na1": {"Vzz_1e21_V_per_m2": 0.047, "asymmetry": 0.0, "Vzz_axis": "along c", "isotope": "23Na", "quadrupole_coupling_size_MHz": 0.118, "highest_NQR_line_MHz": 0.059}, "Na2": {"Vzz_1e21_V_per_m2": 0.04, "asymmetry": 0.0, "Vzz_axis": "along c", "isotope": "23Na", "quadrupole_coupling_size_MHz": 0.099, "highest_NQR_line_MHz": 0.05}, "Ca": {"Vzz_1e21_V_per_m2": -0.25, "asymmetry": 0.0, "isotope": "43Ca", "quadrupole_coupling_size_MHz": 0.251, "highest_NQR_line_MHz": 0.054}, "Pa": {"Vzz_1e21_V_per_m2": null}, "F": {"Vzz_1e21_V_per_m2": 2.47, "asymmetry": 0.26}}}, "ground_state": {"method": "r²SCAN", "program": "dft", "energy_above_hull_meV_per_atom": 15, "magnetic_order": "ferromagnetic", "kind_of_order_is_decided_in_this_method": false}, "notes_on_the_results": {"notes": ["In 10²¹ V/m², Vzz comes out as −2.31 (asymmetry 0.00) at Pa. That isn't given as a value, since the f shell may be partly filled, and this calculation can't be relied on for which of its orbitals are filled.", "The remaining notes are on the crystal's structure and ground state.", "The ground state's moments on protactinium are the spins alone, without the orbital moments that spin–orbit coupling brings. The real moments on protactinium, and their order, may be quite different, or they may vanish.", "The magnetic order is undecided, since the lowest states are too close to rank with confidence."]}, "run_times": {"this_property": ["r²SCAN single point with electric field gradients (12 atoms, 256 k-points, spin-polarised): 53 s on 4 vCPUs (Intel Xeon)."]}}